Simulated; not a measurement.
{"material": "amorphous C₅₈H₄₂ at 1.698 g/cm³", "family": "covalent amorphous films", "design": {"base": "C", "second": "H", "second_percent": 42, "third": null, "third_percent": 0, "fourth": null, "fourth_percent": 0, "packing": 69}, "nominal_atomic_percent": {"C": 58.0, "H": 42.0}, "method": "One cell of this glass, which learned potentials quenched from the melt and DFT then relaxed. One cell's values scatter about the glass's. Springs hindered gas molecules from forming while it was hot, and where there is Si they also hinder any O from bonding to C or H. The density is an input. So fast a quench leaves far more dangling bonds than a real film has, and the composition may really crystallise or unmix. VASP then calculated the cells in r²SCAN+rVV10 at one k-point, without spin. A cell counts as relaxed if no force is over 0.15 eV/Å. A learned potential proposes how the ions follow a strain or a field, and directions in which it slides are pinned. That can leave one cell's modulus a fifth too high. The moduli are Voigt's averages, an upper bound. Neighbours are counted within 0.4 Å of the sum of their covalent radii but not across four-membered rings, and their means are over the atoms other than hydrogen. The mean bond length averages each kind of bond's median, and leaves out bonds to hydrogen. The formation energy is from the elements' crystals and molecules, whose runs had their own cutoff and k-meshes, with no correction. The electrons' responses are plain r²SCAN's. The spectrum is of independent electrons on a finer mesh, with the empty bands raised by HSE06's shift. The index is at 633 nm, from ε∞ in a finite field, with that spectrum's dispersion. A defect's absorption can pull a cell's index below √ε∞.", "check_against_measurements": {"summary": "Against measurements on deposited films, at their measured densities, this method's mean error, and its root-mean-square error in a change, were: Young's modulus 15% high and 31% (9 cases, and 4 with no value); index 31% high and 76% (10 cases, and 7 with no value); dielectric constant κ 4% low and 23% (13 cases, and 1 with no value). Over amorphous materials of all sorts, they were 1% high and 2% for 50 bond lengths, and 1% high and 13% for 53 coordination numbers. The index did no better than predicting no change. No formation energy or thermal conductivity was compared.", "properties": {"Young's modulus": {"bar": "missed, with an error in a change of 31%, against a bar of 22% and 143% for predicting no change", "least_change_taken_as_resolved": "37%"}, "dielectric constant κ": {"bar": "missed, with an error in a change of 23%, against a bar of 15% and 40% for predicting no change", "least_change_taken_as_resolved": "27%"}, "mean bond length": {"bar": "missed, with an error in a change of 2.7% among films, against a bar of 2% and 22% for predicting no change", "least_change_taken_as_resolved": "4%"}, "mean coordination number": {"bar": "missed, with an error in a change of 13% (15% among films), against a bar of 10% and 69% for predicting no change", "least_change_taken_as_resolved": "17%"}}, "failed": {"refractive index": "an error in a change of 76%, against a bar of 3.5% and 18% for predicting no change"}}, "atoms_in_the_cell": {"C": 83, "H": 60}, "density_g_per_cm3": 1.698, "youngs_modulus_gpa": 91.862, "mean_coordination": 3.325, "mean_bond_length_angstrom": 1.442, "formation_energy_ev_per_atom": 0.1, "pressure_gpa": 5.873, "bulk_modulus_gpa": 73.507, "shear_modulus_gpa": 35.558, "hse06_gap_between_levels_at_gamma_ev": 0.291, "failures": ["It gave no response to a field. Its gap in r²SCAN is under 0.25 eV, which is too narrow for a finite field."], "structure_from_the_learned_potential": {"cubic_cell_side_angstrom": 10.112, "positions_angstrom": {"C": [[8.4, 1.313, 7.916], [2.459, 5.803, 3.151], [6.452, 3.149, 5.462], [6.348, 5.176, 8.683], [7.782, 4.986, 1.208], [3.385, 4.676, 5.147], [1.564, 3.653, 3.76], [2.467, 4.654, 3.975], [2.846, 8.144, 2.846], [0.428, 6.373, 6.968], [9.03, 8.364, 1.468], [7.497, 2.152, 5.068], [2.052, 8.216, 9.313], [9.684, 1.734, 7.28], [1.19, 0.907, 8.796], [4.095, 2.14, 3.083], [0.731, 9.394, 2.667], [8.074, 4.515, 6.698], [7.406, 7.488, 5.408], [0.542, 2.167, 8.427], [8.457, 1.597, 9.386], [3.479, 1.305, 4.215], [5.999, 0.774, 7.887], [8.073, 6.031, 0.059], [9.845, 7.256, 1.196], [6.384, 1.362, 2.457], [9.504, 6.293, 0.178], [5.764, 8.039, 7.102], [1.588, 7.038, 7.24], [5.436, 9.024, 1.434], [0.256, 5.794, 9.344], [2.281, 5.652, 0.722], [7.388, 0.806, 5.721], [9.498, 9.426, 2.288], [2.231, 4.143, 8.96], [5.478, 5.752, 9.61], [1.275, 2.471, 4.621], [2.915, 9.331, 8.94], [6.095, 7.924, 5.814], [0.528, 1.396, 3.857], [3.567, 5.385, 0.823], [2.497, 0.514, 8.691], [9.866, 5.676, 8.012], [4.545, 9.91, 2.121], [4.524, 6.773, 4.198], [9.652, 2.54, 9.559], [5.104, 8.102, 4.708], [9.277, 1.387, 3.575], [3.285, 6.918, 3.353], [4.979, 7.879, 0.786], [2.535, 1.868, 5.25], [8.684, 0.389, 2.722], [2.7, 0.298, 3.499], [7.283, 0.353, 2.293], [6.82, 3.971, 6.661], [8.427, 2.436, 4.16], [1.474, 3.3, 7.941], [4.28, 5.137, 9.747], [4.728, 1.843, 0.724], [6.805, 9.282, 1.57], [5.891, 4.278, 7.693], [3.456, 9.45, 2.786], [1.328, 0.338, 3.381], [4.156, 5.941, 5.411], [0.143, 2.482, 0.825], [9.912, 6.348, 4.555], [7.677, 8.311, 1.078], [5.857, 6.951, 0.239], [1.943, 8.194, 6.374], [9.697, 6.756, 5.803], [4.932, 1.259, 2.131], [2.278, 6.863, 8.547], [7.325, 0.926, 7.222], [0.892, 7.142, 1.904], [3.714, 4.303, 8.757], [1.529, 5.843, 1.993], [8.553, 5.201, 7.832], [7.681, 5.445, 8.864], [1.725, 5.658, 9.432], [7.205, 7.187, 0.402], [1.479, 8.237, 2.482], [4.543, 3.85, 7.759], [8.511, 7.516, 6.163]], "H": [[0.903, 3.723, 2.916], [5.252, 1.246, 10.106], [9.495, 2.64, 1.584], [8.223, 0.178, 5.413], [4.19, 3.155, 7.02], [2.802, 4.459, 6.039], [9.307, 3.549, 9.347], [6.484, 7.873, 7.889], [2.151, 3.602, 9.901], [6.037, 0.049, 8.703], [5.107, 2.864, 0.68], [5.684, 1.725, 8.314], [3.923, 7.725, 0.722], [3.583, 6.572, 6.082], [6.48, 0.316, 5.363], [3.255, 1.236, 8.418], [0.629, 2.832, 5.424], [7.535, 2.039, 9.772], [0.729, 5.108, 2.045], [2.242, 1.03, 5.889], [2.931, 8.594, 6.586], [0.916, 3.23, 0.97], [5.299, 6.247, 3.619], [3.668, 1.856, 0.479], [3.977, 9.146, 8.932], [5.586, 8.647, 3.9], [3.288, 2.59, 2.51], [4.101, 3.871, 5.034], [9.256, 6.66, 3.755], [5.525, 2.606, 5.64], [4.309, 0.804, 4.731], [6.703, 2.329, 2.799], [4.275, 8.712, 5.064], [8.609, 0.677, 9.965], [7.454, 7.01, 4.435], [8.486, 7.985, 7.142], [0.992, 8.456, 9.24], [4.714, 2.96, 3.444], [0.015, 0.978, 6.626], [0.588, 1.508, 1.027], [1.232, 9.012, 6.544], [3.028, 2.581, 5.878], [8.516, 3.453, 3.779], [4.109, 5.398, 1.752], [8.355, 4.082, 1.044], [0.911, 3.936, 7.263], [2.214, 8.002, 0.26], [2.218, 2.81, 7.33], [4.76, 8.297, 7.394], [1.872, 7.945, 5.315], [8.741, 4.363, 5.864], [9.475, 2.599, 6.65], [6.725, 4.73, 1.251], [5.231, 0.452, 7.187], [8.073, 5.425, 2.164], [0.48, 0.156, 9.127], [5.065, 5.697, 5.95], [6.275, 3.833, 4.623], [3.356, 6.755, 8.399], [0.615, 5.696, 4.33]]}}, "structure_relaxed_by_dft": {"cubic_cell_side_angstrom": 10.112, "positions_angstrom": {"C": [[8.375, 1.307, 7.931], [2.458, 5.817, 3.178], [6.442, 3.119, 5.464], [6.347, 5.143, 8.693], [7.799, 4.985, 1.212], [3.403, 4.679, 5.163], [1.583, 3.642, 3.78], [2.484, 4.656, 3.985], [2.854, 8.168, 2.85], [0.428, 6.35, 6.96], [9.041, 8.383, 1.423], [7.498, 2.134, 5.072], [2.055, 8.204, 9.301], [9.668, 1.721, 7.303], [1.174, 0.908, 8.885], [4.066, 2.13, 3.073], [0.729, 9.414, 2.637], [8.062, 4.499, 6.685], [7.408, 7.445, 5.436], [0.508, 2.162, 8.454], [8.41, 1.626, 9.396], [3.495, 1.281, 4.226], [5.964, 0.778, 7.871], [8.074, 6.025, 0.051], [9.853, 7.266, 1.163], [6.372, 1.378, 2.439], [9.511, 6.3, 0.155], [5.777, 8.059, 7.115], [1.61, 6.997, 7.231], [5.441, 9.042, 1.388], [0.254, 5.772, 9.329], [2.27, 5.626, 0.738], [7.4, 0.788, 5.723], [9.505, 9.448, 2.24], [2.228, 4.113, 8.981], [5.483, 5.73, 9.622], [1.285, 2.458, 4.655], [2.923, 9.326, 8.988], [6.11, 7.935, 5.825], [0.532, 1.378, 3.882], [3.565, 5.386, 0.831], [2.472, 0.517, 8.743], [9.871, 5.643, 7.984], [4.534, 9.941, 2.045], [4.534, 6.794, 4.205], [9.613, 2.569, 9.566], [5.128, 8.129, 4.709], [9.279, 1.384, 3.57], [3.279, 6.943, 3.382], [4.984, 7.888, 0.753], [2.55, 1.852, 5.268], [8.678, 0.401, 2.702], [2.705, 0.269, 3.513], [7.28, 0.364, 2.278], [6.808, 3.939, 6.667], [8.412, 2.426, 4.143], [1.468, 3.269, 7.955], [4.276, 5.134, 9.753], [4.751, 1.939, 0.713], [6.809, 9.3, 1.535], [5.885, 4.244, 7.704], [3.462, 9.479, 2.717], [1.329, 0.332, 3.391], [4.213, 5.932, 5.416], [0.093, 2.539, 0.843], [9.912, 6.33, 4.547], [7.682, 8.329, 1.032], [5.859, 6.937, 0.237], [2.002, 8.157, 6.361], [9.708, 6.764, 5.792], [4.925, 1.285, 2.088], [2.29, 6.822, 8.536], [7.306, 0.913, 7.225], [0.901, 7.166, 1.889], [3.71, 4.28, 8.773], [1.528, 5.857, 2.009], [8.541, 5.189, 7.812], [7.679, 5.437, 8.851], [1.722, 5.625, 9.43], [7.212, 7.188, 0.386], [1.478, 8.26, 2.466], [4.533, 3.82, 7.777], [8.55, 7.579, 6.128]], "H": [[0.917, 3.707, 2.934], [5.287, 1.367, 10.079], [9.434, 2.673, 1.599], [8.248, 0.162, 5.434], [4.166, 3.131, 7.035], [2.807, 4.486, 6.057], [9.266, 3.575, 9.334], [6.481, 7.848, 7.911], [2.148, 3.566, 9.925], [5.978, 0.068, 8.704], [5.145, 2.961, 0.721], [5.65, 1.746, 8.271], [3.924, 7.734, 0.688], [3.691, 6.559, 6.136], [6.501, 0.286, 5.343], [3.218, 1.247, 8.432], [0.643, 2.815, 5.466], [7.482, 2.088, 9.756], [0.708, 5.138, 2.091], [2.268, 1.021, 5.927], [2.96, 8.587, 6.636], [0.832, 3.326, 0.989], [5.289, 6.284, 3.578], [3.691, 1.969, 0.446], [3.991, 9.148, 8.966], [5.621, 8.652, 3.888], [3.229, 2.543, 2.505], [4.096, 3.85, 5.062], [9.303, 6.694, 3.727], [5.514, 2.567, 5.641], [4.339, 0.792, 4.737], [6.691, 2.352, 2.776], [4.304, 8.755, 5.057], [8.543, 0.713, 9.995], [7.423, 6.835, 4.531], [8.569, 8.172, 7.044], [0.996, 8.46, 9.205], [4.662, 2.985, 3.406], [10.106, 0.958, 6.648], [0.584, 1.583, 1.048], [1.241, 8.946, 6.426], [3.051, 2.577, 5.882], [8.421, 3.422, 3.689], [4.115, 5.388, 1.76], [8.356, 4.07, 1.037], [0.923, 3.912, 7.265], [2.188, 7.931, 0.242], [2.213, 2.756, 7.359], [4.782, 8.368, 7.404], [2.042, 7.867, 5.31], [8.727, 4.344, 5.846], [9.453, 2.592, 6.674], [6.735, 4.746, 1.276], [5.202, 0.448, 7.162], [8.122, 5.426, 2.161], [0.472, 0.17, 9.272], [5.144, 5.657, 5.907], [6.255, 3.808, 4.627], [3.371, 6.716, 8.416], [0.547, 5.59, 4.345]]}}, "run_times": ["melt and quenches on learned NEPs in LAMMPS, and an anneal on PET-MAD-S 1.6, 6 runs (142 to 143 atoms): 7,592 to 14,676 s each on 4 vCPUs (AMD EPYC).", "r²SCAN+rVV10 relaxation in VASP, 6 runs (142 to 143 atoms): 475 to 2,748 s each on 16 vCPUs (AMD EPYC).", "r²SCAN response to a field in VASP, 2 runs (143 atoms): 2,166 to 2,307 s each on 16 vCPUs (AMD EPYC).", "r²SCAN+rVV10 force constants in VASP, 2 runs (143 atoms): 531 to 1,433 s each on 16 vCPUs (AMD EPYC).", "r²SCAN+rVV10 elastic constants in VASP, 6 runs (142 to 143 atoms): 767 to 1,698 s each on 16 vCPUs (AMD EPYC, Intel Xeon).", "HSE06 levels in VASP, 4 runs (143 atoms): 94 to 474 s each on 16 vCPUs (AMD EPYC).", "r²SCAN optical spectrum in VASP, 4 runs (143 atoms): 269 to 478 s each on 16 vCPUs (AMD EPYC, Intel Xeon).", "r²SCAN response to a field in VASP, with no result, 2 runs: 68 to 83 s each on 16 vCPUs (AMD EPYC)."]}